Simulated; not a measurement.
{"formula": "Sr2CuO4", "space_group": "I4/mmm", "property": "electric field gradients and quadrupole couplings", "method": {"name": "r²SCAN", "program": "dft", "known_error": "In our tests on 74 crystals, 83 quadrupole couplings of various elements lay typically 10% from the measured ones, and within 25% four times in five, though small ones can be far off."}, "notes": ["The gradients are for atoms at rest. Vzz is the tensor's principal value of largest size. A coupling is the size of eQVzz/h, for the isotope's tabulated quadrupole moment Q (Stone, IAEA, INDC(NDS)-0833, 2021). A site's number counts its element's sites in the structure's order."], "caution": "Some of these results are doubtful; see the notes after them.", "structure": {"cell": {"a": 3.847, "c": 12.261}, "sites": [["Sr", "4e", 0, 0, 0.3592], ["Cu", "2a", 0, 0, 0], ["O", "4c", 0, 0.5, 0], ["O", "4e", 0, 0, 0.156]], "relaxed_in": "r²SCAN", "starting_structure": "a calculated one from the Materials Project"}, "values": {"sites": {"Sr": {"Vzz_1e21_V_per_m2": -0.81, "asymmetry": 0.0, "isotope": "87Sr", "quadrupole_coupling_size_MHz": 6.0, "highest_NQR_line_MHz": 1.0}, "Cu": {"Vzz_1e21_V_per_m2": 2.95, "asymmetry": 0.0, "Vzz_axis": "along c (towards a neighbouring O)", "isotope": "63Cu", "quadrupole_coupling_size_MHz": 15.7, "highest_NQR_line_MHz": 7.84}, "O1": {"Vzz_1e21_V_per_m2": 21.3, "asymmetry": 0.15, "isotope": "17O", "quadrupole_coupling_size_MHz": 13.2, "highest_NQR_line_MHz": 3.93}, "O2": {"Vzz_1e21_V_per_m2": 13.4, "asymmetry": 0.0, "isotope": "17O", "quadrupole_coupling_size_MHz": 8.31, "highest_NQR_line_MHz": 2.49}}}, "ground_state": {"method": "r²SCAN", "program": "dft", "energy_above_hull_meV_per_atom": 33, "magnetic_order": "none"}, "notes_on_the_results": {"notes": ["By Löwdin's projections, Cu's d orbitals hold 9.02 electrons, and dxy + dx²−y² − (dxz + dyz)/2 − dz² is +0.13, with z along the axis of Vzz. These counts move charge from anions to cations, so they compare only between sites with like neighbours, and to about 0.03 electron. A positive imbalance makes Vzz more positive, but uneven p orbitals, which aren't counted, often outweigh it.", "At Sr, O1 and O2, a coarser mesh of k-points may change the gradient by up to a quarter, or by 0.04 × 10²¹ V/m² where it is small.", "The remaining notes are on the crystal's structure and ground state.", "By the formula's charges, there are holes on its Cu or its anions, which r²SCAN may spread too far. So the real crystal may have moments or a gap, as most other salts with such holes do in our calculations."]}, "run_times": {"this_property": ["r²SCAN single point with electric field gradients (7 atoms, 4,608 k-points): 5 s on 16 vCPUs (AMD EPYC).", "r²SCAN single point with electric field gradients (7 atoms, 2,304 k-points): 14 s on 4 vCPUs (AMD EPYC).", "r²SCAN single point (7 atoms, 972 k-points): 10 s on 4 vCPUs (AMD EPYC).", "Together these used 2.9 vCPU-minutes."]}}